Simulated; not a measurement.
{"formula": "PbYbF5", "space_group": "C2/c", "property": "relaxed structure and formation energy", "method": {"name": "r²SCAN", "program": "dft", "known_error": "On oxides and halides in our tests, it missed measured formation enthalpies by 0.07 eV per atom and volumes by 1% on average. Its competing phases and elements may have used any of our builds. Put on one zero, their energies agreed within 0.13 meV per atom in nine of ten, but about one magnetic run in fifty ended in another state."}, "notes": ["A learned potential took the relaxation's first steps, and DFT finished it. No distortion of lower symmetry was looked for, except any that an order of spins or orbitals brings, so the crystal may be unstable against one.", "The values with spin–orbit coupling rest on a further run, with no atom moved and the spins started along c. All the others leave it out. In our tests on four compounds of Pb, formation energies lay 0.12 eV per atom below measured enthalpies on average without the coupling, and 0.03 below with it.", "The hull is built from a list of measured and predicted phases of these elements, in the same method. Most of those were relaxed by a learned potential and then loosely by DFT, which in a few left the potential's cell as it was.", "Without spin–orbit coupling, which lowers free atoms of Tl, Pb, Bi and Po, the cohesive energy is too high.", "A label such as F1 counts that element's sites, in the structure's order.", "The formation energy is relative to fcc Pb, fcc Yb and F₂ molecules.", "Our list of phases has no other structure of this formula, so none was compared.", "r²SCAN binds trivalent Yb too weakly, by about 0.6 eV for each Yb atom beyond its usual error, and divalent YbCl₂ by 0.4, in our tests against measurement. It also puts Yb's filled 4f levels too high, which narrows the gap of a compound of divalent Yb or closes it.", "Beside the open 4f shell of trivalent Ce, Eu or Yb, the gap in r²SCAN usually opens at the 4f levels, and was 4 to 8 times too narrow in our tests on five oxides.", "With spin–orbit coupling a gap in r²SCAN is usually too narrow, so it needn't be nearer the real one than the gap without.", "r²SCAN can choose the wrong magnetic order, or give one to a crystal that really has none."], "caution": "Some of these results are doubtful; see the notes after them.", "structure": {"cell": {"a": 4.28, "b": 15.708, "c": 5.717, "beta": 93.13}, "sites": [["Pb", "4e", 0, 0.1755, 0.25], ["Yb", "4e", 0, 0.4256, 0.25], ["F", "4e", 0, 0.8811, 0.25], ["F", "8f", 0.0109, 0.3122, 0.0077], ["F", "8f", 0.2286, 0.4631, 0.598]], "relaxed_in": "r²SCAN", "before_relaxation": {"source": "a guess, made by putting other elements into another crystal's structure, and relaxing or resizing it with learned potentials", "space_group": "C2/c", "cell": {"a": 4.254, "b": 15.695, "c": 5.728, "beta": 93.42}, "sites": [["Pb", "4e", 0, 0.1753, 0.25], ["Yb", "4e", 0, 0.4256, 0.25], ["F", "4e", 0, 0.8808, 0.25], ["F", "8f", 0.0099, 0.3123, 0.0078], ["F", "8f", 0.2307, 0.463, 0.5982]]}}, "values": {"formation_energy_eV_per_atom": -3.473, "energy_above_hull_meV_per_atom": 0, "cohesive_energy_eV_per_atom": 4.79, "band_gap_eV": 1.18, "gap_is_direct": false, "least_direct_gap_eV": 1.2, "density_g_per_cm3": 8.22, "volume_Å3_per_atom": 13.71, "magnetic_order": "ferromagnetic", "kind_of_order_is_decided_in_this_method": false, "net_moment_μB_per_formula_unit": 1.0, "formation_energy_with_spin_orbit_eV_per_atom": -3.433, "band_gap_with_spin_orbit_eV": 0.86, "dimensions_of_bonding": 3, "is_polar": false, "nearest_neighbours_Å": {"Yb–F": 2.21, "Pb–F": 2.56}, "neighbours": {"Pb": "10 F (8 at 2.56 to 2.63 and 2 at 2.99 Å)", "Yb": "8 F (2 at 2.21, 4 at 2.25 and 2 at 2.26 Å) [YbF₈ square antiprism]", "F1": "2 Yb at 2.25 Å (144° apart) and 2 Pb at 2.99 Å", "F2": "1 Yb at 2.26 Å and 3 Pb (1 at 2.56, 1 at 2.58 and 1 at 2.63 Å)", "F3": "2 Yb at 2.21 and 2.25 Å (112° apart) and 1 Pb at 2.59 Å"}, "shortest_distances_of_other_pairs_Å": {"Yb–Yb": 3.69, "Pb–Yb": 3.82}, "lowest_mixture_of_other_formulas": [{"formula": "YbF3", "space_group": "Pnma", "share_of_atoms": 0.571, "formation_energy_eV_per_atom": -4.123, "structure_is_from": "the Materials Project"}, {"formula": "PbF2", "space_group": "Fm-3m", "share_of_atoms": 0.429, "formation_energy_eV_per_atom": -2.557, "structure_is_from": "the Materials Project"}], "energy_above_that_mixture_meV_per_atom": -21}, "notes_on_the_results": {"notes": ["The lowest orders that were compared lie within 1 meV per magnetic atom of each other, so in this method the crystal would order only below about 10 K, if at all, unless other pairs of spins couple more strongly.", "Through its 10 F, Pb shares faces with 2 Yb, edges with 6 Pb and 3 Yb, and corners with 2 Pb and 2 Yb. Through its 8 F, Yb shares faces with 2 Pb, edges with 3 Pb and 2 Yb, and corners with 2 Pb and 2 Yb.", "The relaxed crystal is itself among the listed phases, one built by analogy.", "The magnetic order is undecided, since the lowest states are too close to rank with confidence.", "The band gap is indirect, from a point near k = (0.35, 1, −0.49) to a point near k = (0.36, 0, 0.15). Both edges of the gap belong to the minority spin. The least direct gap within one spin lies at a point near k = (0.31, 0.58, 0.47). Here k is in the reciprocal axes of the conventional cell."]}, "run_times": {"relaxation_and_ground_state": ["The learned potential PET-MAD, first guess at the structure, which DFT may not use (14 atoms): 14 s on 4 vCPUs (AMD EPYC).", "r²SCAN single point, 8 runs: from 9 s (14 atoms, 36 k-points, light settings) to 19 s (28 atoms, 18 k-points, spin-polarised, light settings) on 4 vCPUs (Intel Xeon), summing to 1.8 min.", "r²SCAN single point, 5 runs (28 atoms, spin-polarised, light settings): from 6 s (24 k-points) to 13 s (20 k-points) on 16 vCPUs, summing to 42 s.", "r²SCAN relaxation, 3 runs (14 atoms, spin-polarised): from 14 s (108 k-points, 8 steps) to 45 s (216 k-points, 2 steps) on 16 vCPUs, summing to 93 s.", "r²SCAN single point with band energies, 2 runs (14 atoms, 216 k-points, spin-polarised): 19 s (bands at 35 k-points) and 46 s (bands at 98 k-points) on 16 vCPUs (Intel Xeon).", "r²SCAN single point with band energies (14 atoms, 36 k-points, bands at 21 k-points, spin-polarised): 24 s on 4 vCPUs (Intel Xeon).", "r²SCAN+SOC single point with band energies, 2 runs (14 atoms, 36 k-points): 26 s (with a search for the band edges over many further k-points) and 36 s (bands at 21 k-points) on 16 vCPUs (Intel Xeon).", "Together these used 80 vCPU-minutes."]}}